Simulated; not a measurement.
{"formula": "NiSi(BO3)2", "space_group": "R-3", "property": "phonon spectrum", "method": {"name": "harmonic phonons by finite displacements in r²SCAN+U", "program": "The DFT code for the forces and phonopy 4.13 for the interpolation, with our own scripts for the force constants and sums", "known_error": "In our tests of r²SCAN on magnetic insulators, mostly with a U, the highest optical frequency at Γ, without any longitudinal shift, was typically 1% from the measured one and at worst 35% (17 crystals), and the entropy, which lacks the spins' part, up to 22% too low (4)."}, "notes": ["The force constants are from frozen waves at 8 distinct wavevectors, on a superlattice that is at least 13 Å across.", "The LO–TO splitting is from Born charges and ε∞ found by perturbation theory with PBEsol+U, on the crystal as relaxed in PBEsol+U, with a U of 6.2 eV on Ni, so the longitudinal modes and the highest frequency are less sure than the rest.", "The optical frequencies at Γ are without the shift of the longitudinal modes.", "The sums over the modes are given whether or not the crystal survives to each temperature, and leave out anharmonicity, thermal expansion and the spins' part.", "An instability between the calculated wavevectors could be missed, as could a weak one to a uniform strain.", "The Debye temperature is that of a Debye spectrum with the same mean frequency, and can lie far from the usual one, which rests on the sound waves.", "The dispersion's lines are in the reciprocal axes of the conventional cell, and run from Γ up to the wave that doubles the primitive cell. A point with * is interpolated, which is least sure for the lowest branches, and can make a real mode imaginary. At ζ = 0 the longitudinal modes have their shift for that direction.", "Wavevectors q are in the reciprocal axes of the conventional cell.", "The remaining notes are on the crystal's structure and ground state.", "In our tests on oxides of divalent Mn or Ni, the gap in r²SCAN with a U was mostly too narrow, by up to 1.8 eV.", "r²SCAN+U can choose the wrong magnetic order, or give one to a crystal that really has none."], "caution": "The crystal's structure or ground state is in some doubt; see the notes after the results.", "values": {"has_imaginary_modes": false, "highest_frequency_cm-1": 1432, "optical_frequencies_at_gamma_cm-1": [243, 257, 257, 315, 315, 366, 366, 448, 459, 459, 470, 524, 541, 545, 545, 697, 697, 709, 733, 733, 751, 981, 994, 1266, 1266, 1269, 1269], "highest_longitudinal_frequency_at_gamma_cm-1": 1432, "frequencies_at_zone_boundary_cm-1": {"q = (0, 0, 3/2)": [138, 138, 180, 180, 234, 248, 319, 319, 407, 407, 426, 435, 435, 486, 504, 538, 552, 552, 703, 703, 729, 729, 770, 869, 993, 994, 1260, 1260, 1275, 1275], "q = (0, 1/2, 1)": [183, 193, 202, 255, 281, 285, 318, 355, 376, 414, 428, 438, 470, 476, 504, 521, 525, 593, 647, 694, 712, 735, 739, 751, 974, 990, 1263, 1305, 1326, 1394], "q = (1/2, 0, 1/2)": [190, 200, 204, 220, 263, 276, 348, 380, 383, 400, 432, 439, 457, 462, 514, 515, 517, 568, 652, 699, 720, 725, 730, 765, 976, 984, 1269, 1307, 1353, 1388]}, "dispersion_cm-1": {"(ζ, 0, 0)": {"ζ = 0": [0, 0, 0, 243, 257, 268, 315, 315, 366, 368, 448, 459, 459, 470, 524, 541, 545, 655, 697, 697, 709, 733, 751, 760, 981, 994, 1266, 1269, 1269, 1432], "ζ = 3/4": [153, 158, 206, 244, 249, 272, 303, 339, 384, 404, 420, 444, 462, 479, 503, 531, 543, 579, 674, 705, 713, 726, 754, 795, 983, 986, 1263, 1293, 1314, 1345], "ζ = 3/2": [183, 193, 202, 255, 281, 285, 318, 355, 376, 414, 428, 438, 470, 476, 504, 521, 525, 593, 647, 694, 712, 735, 739, 751, 974, 990, 1263, 1305, 1326, 1394]}, "(ζ, ζ, 0)": {"ζ = 0": [0, 0, 0, 243, 257, 268, 315, 315, 366, 368, 448, 459, 459, 470, 524, 541, 545, 655, 697, 697, 709, 733, 751, 760, 981, 994, 1266, 1269, 1269, 1432], "ζ = 1/3*": [190, 201, 203, 233, 296, 308, 354, 359, 384, 389, 408, 424, 467, 480, 484, 529, 538, 549, 688, 702, 712, 720, 730, 736, 979, 980, 1293, 1303, 1337, 1390], "ζ = 1/2": [183, 193, 202, 255, 281, 285, 318, 355, 376, 414, 428, 438, 470, 476, 504, 521, 525, 593, 647, 694, 712, 735, 739, 751, 974, 990, 1263, 1305, 1326, 1394]}, "(0, 0, ζ)": {"ζ = 0": [0, 0, 0, 257, 257, 294, 315, 315, 366, 366, 448, 459, 459, 471, 524, 545, 545, 559, 697, 697, 733, 733, 751, 863, 981, 1004, 1266, 1266, 1269, 1269], "ζ = 3/4*": [79, 79, 142, 228, 228, 283, 317, 317, 385, 385, 439, 449, 449, 478, 516, 548, 550, 550, 699, 699, 731, 731, 760, 867, 984, 1002, 1262, 1262, 1273, 1273], "ζ = 3/2": [138, 138, 180, 180, 234, 248, 319, 319, 407, 407, 426, 435, 435, 486, 504, 538, 552, 552, 703, 703, 729, 729, 770, 869, 993, 994, 1260, 1260, 1275, 1275]}}, "density_of_states": {"bin_width_cm-1": 100, "percent_of_modes": [0, 7, 12, 13, 16, 12, 5, 14, 0, 7, 0, 0, 6, 7, 1]}, "mean_frequency_cm-1": 609, "mean_frequency_by_element_cm-1": {"Ni": 216, "Si": 499, "B": 917, "O": 590}, "debye_temperature_of_the_mean_frequency_K": 1169, "widest_gap_cm-1": 253, "branch_groups": [{"branches": 24, "range_cm-1": [0, 869], "kinetic_energy_percent": {"O": 62, "B": 13, "Ni": 12, "Si": 12}}, {"branches": 2, "range_cm-1": [974, 1004], "kinetic_energy_percent": {"O": 98}}, {"branches": 4, "range_cm-1": [1257, 1432], "kinetic_energy_percent": {"B": 72, "O": 27}}], "zero_point_energy_meV_per_atom": 113.3, "vibrational_free_energy_meV_per_atom": {"50 K": 113, "100 K": 113, "200 K": 110, "298 K": 102, "600 K": 50, "1000 K": -67}, "vibrational_entropy_J_per_K_mol_atoms": {"50 K": 0.2, "100 K": 1.3, "200 K": 5.5, "298 K": 10.1, "600 K": 22.3, "1000 K": 33.5}, "isochoric_heat_capacity_J_per_K_mol_atoms": {"50 K": 0.6, "100 K": 3.2, "200 K": 9.4, "298 K": 13.9, "600 K": 20.4, "1000 K": 23.0}, "isochoric_specific_heat_at_298_K_J_per_g_K": 0.68, "mean_on_site_force_constant_N_per_m": {"Ni": 183, "Si": 469, "B": 641, "O": 406}, "rms_displacement_along_one_axis_at_298_K_Å": {"Ni": 0.06, "Si": 0.051, "B": 0.059, "O": 0.061}, "rms_displacement_along_one_axis_at_0_K_Å": {"Ni": 0.038, "Si": 0.038, "B": 0.048, "O": 0.048}, "rms_displacement_by_axis_at_298_K_Å": {"Ni": {"c": 0.063, "perpendicular to c": 0.059}, "Si": {"c": 0.055, "perpendicular to c": 0.049}, "B": {"c": 0.068, "perpendicular to c": 0.055}, "O": {"c": 0.069, "perpendicular to c": 0.056}}}, "structure": {"cell": {"a": 4.482, "c": 13.926}, "sites": [["Ni", "3a", 0, 0, 0], ["Si", "3b", 0, 0, 0.5], ["B", "6c", 0, 0, 0.2403], ["O", "18f", 0.0107, 0.3787, 0.9086]], "relaxed_in": "r²SCAN+U (U = 2.4 eV on Ni)", "starting_structure": "a calculated one from the Alexandria database"}, "ground_state": {"method": "r²SCAN+U", "program": "dft", "energy_above_hull_meV_per_atom": 47, "magnetic_order": "ferromagnetic", "kind_of_order_is_decided_in_this_method": false}, "notes_on_the_results": {"notes": ["The zone's boundary is listed only where a wave doubles the cell. The softest mode there has 64% of its kinetic energy on O, 22% on Si and 14% on B, and moves the atoms mostly perpendicular to c.", "The forces are those of its calculated ferromagnetic order at 0 K.", "The remaining notes are on the crystal's structure and ground state.", "The magnetic order is undecided, since the lowest states are too close to rank with confidence.", "The gap depends on the order: in r²SCAN+U and on the same k-points, another state, with opposed spins and no net moment, has a gap that is 0.08 eV wider."]}, "run_times": {"this_property": ["r²SCAN+U single point, 13 runs (10 atoms, 128 k-points, spin-polarised): 11 to 35 s each on 4 vCPUs (AMD EPYC), summing to 6.0 min.", "r²SCAN+U single point, 98 runs (spin-polarised): from 10 s (20 atoms, 64 k-points) to 37 s (40 atoms, 32 k-points) on 16 vCPUs (AMD EPYC), summing to 32 min.", "PBEsol+U single point, 2 runs (10 atoms, spin-polarised): 9 s (100 k-points) and 14 s (675 k-points) on 4 vCPUs (AMD EPYC).", "PBEsol+U relaxation (10 atoms, 100 k-points, spin-polarised, 4 steps): 6 s on 4 vCPUs (AMD EPYC).", "PBEsol+U single point with band energies, 2 runs (10 atoms, 675 k-points, spin-polarised): 9 s (bands at 80 k-points) and 10 s (bands at 142 k-points) on 16 vCPUs (AMD EPYC).", "PBEsol+U single point with band energies (10 atoms, 675 k-points, bands at 38 k-points, spin-polarised): 10 s on 4 vCPUs (AMD EPYC).", "PBEsol+U DFPT permittivity and Born charges with their ground state (10 atoms, 100 k-points, further k-points of its own for the field's response, spin-polarised): 13 s on 16 vCPUs (AMD EPYC).", "phonopy, phonon spectrum and thermal properties from given force constants (10 atoms): 6 s on 4 vCPUs (Intel Xeon).", "phonopy, phonon density of states from given force constants (10 atoms): 4 s on 4 vCPUs (Intel Xeon).", "phonopy, phonon dispersion from given force constants (10 atoms): 1 s on 4 vCPUs (Intel Xeon).", "Together these used 9.1 vCPU-hours."]}}